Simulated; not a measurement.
{"material": "amorphous In₇₀Sn₃₀ oxide", "nominal_atomic_percent": {"In": 26.42, "O": 62.26, "Sn": 11.32}, "how_its_cells_were_made": "The learned potential PET-MAD-S 1.6 cooled 6 melts of about 98 atoms (starting temperature 3500 to 3900 K) at 85 to 260 K/ps, with its pressure corrected to DFT's, to 45% of their starting temperature, and then to 300 K in a few ps. VASP, in r²SCAN+rVV10 without spin, then relaxed each glass's atoms and volume at 0 K. Springs kept the hot anions from pairing. So fast a quench leaves more disorder than a real glass has, and the composition may really crystallise or unmix.", "cell": "Number 4 of 6. One cell's values scatter about the glass's.", "atoms_in_the_cell": {"In": 26, "O": 61, "Sn": 11}, "structure": {"method": "A learned potential's quench, last relaxed in r²SCAN+rVV10 by our DFT code.", "cubic_cell_side_angstrom": 10.817, "positions_angstrom": {"In": [[2.13, 9.57, 0.01], [1.36, 2.12, 3.65], [9.74, 5.07, 2.34], [10.37, 7.33, 10.58], [10.06, 9.75, 8.76], [2.17, 7.41, 8.07], [0.91, 1.63, 9.41], [9.87, 0.81, 0.96], [7.08, 6.15, 0.8], [7.0, 2.62, 0.62], [3.98, 4.51, 3.12], [2.38, 1.36, 6.84], [6.77, 7.08, 8.14], [7.57, 9.56, 6.12], [8.99, 8.4, 2.91], [4.52, 9.73, 8.27], [9.42, 4.43, 9.8], [6.96, 9.78, 10.59], [5.66, 1.3, 5.68], [3.93, 6.66, 0.17], [4.17, 1.73, 9.86], [7.89, 1.47, 8.59], [4.41, 6.63, 5.85], [10.11, 2.75, 6.55], [0.11, 9.09, 5.51], [6.59, 4.2, 7.85]], "O": [[4.15, 0.15, 6.41], [8.01, 4.95, 3.59], [5.21, 2.6, 3.68], [8.08, 0.91, 10.61], [5.53, 5.41, 4.52], [10.49, 4.75, 5.9], [1.1, 3.1, 7.86], [5.43, 0.12, 9.68], [4.58, 8.69, 4.28], [8.73, 2.25, 4.97], [7.0, 0.46, 7.1], [2.67, 5.85, 9.47], [6.53, 9.01, 8.48], [5.57, 10.57, 1.88], [1.63, 10.12, 6.4], [1.57, 8.87, 3.97], [8.74, 3.37, 8.09], [5.02, 2.41, 0.86], [8.53, 10.19, 1.98], [0.81, 8.45, 9.21], [0.76, 7.21, 6.29], [3.93, 2.74, 7.78], [7.85, 5.72, 6.67], [6.42, 7.81, 6.03], [10.6, 2.69, 10.79], [2.61, 5.55, 6.8], [10.54, 0.91, 2.9], [9.25, 9.82, 4.63], [5.21, 5.47, 1.38], [2.62, 0.51, 8.8], [0.05, 5.31, 0.35], [10.12, 6.11, 8.69], [7.77, 2.17, 2.54], [9.0, 6.89, 1.48], [3.0, 6.39, 4.19], [2.98, 0.49, 0.71], [6.96, 7.72, 3.13], [9.97, 0.9, 8.07], [2.79, 2.83, 2.16], [8.25, 4.29, 0.79], [3.51, 8.15, 1.69], [0.85, 8.25, 1.2], [2.46, 3.79, 4.6], [2.49, 3.2, 10.15], [6.04, 8.04, 0.59], [0.29, 3.59, 2.54], [9.11, 7.22, 4.79], [0.77, 1.69, 5.57], [8.84, 8.8, 10.14], [2.55, 5.56, 1.6], [6.41, 3.18, 6.04], [5.17, 5.75, 7.71], [6.85, 0.03, 4.49], [9.32, 8.62, 7.09], [0.4, 6.23, 3.46], [7.39, 5.7, 9.54], [3.59, 8.33, 6.79], [6.36, 2.78, 9.35], [3.09, 0.61, 3.87], [3.51, 8.4, 9.65], [0.32, 10.71, 10.45]], "Sn": [[1.47, 3.93, 0.94], [1.41, 5.4, 5.1], [7.11, 3.29, 4.14], [7.24, 6.47, 4.73], [4.16, 1.2, 2.2], [2.75, 4.24, 8.32], [1.9, 7.33, 2.66], [3.1, 9.71, 5.06], [8.63, 0.67, 3.65], [9.73, 6.47, 6.76], [5.33, 8.72, 2.45]]}}, "density": {"method": "The volume that VASP's r²SCAN+rVV10 gave after the learned potential's quench.", "known_error": "It was 4% from the measured density (root mean square) in 45 oxide glasses and dense films.", "g_per_cm3": 6.91}, "thermal_conductivity": {"method": "Calculated by the harmonic theory of Allen and Feldman, in r²SCAN+rVV10 without spin, by our plane-wave PAW DFT code. That relaxed the cell's atoms again at its volume, to 0.003 eV/Å, and found its force constants by perturbation theory, at 500 eV and Γ. They were interpolated to 4×4×4 wavevectors, with the long-ranged forces of the Born charges. A mode's diffusivity sums its couplings to the others by the heat flux, and we gave that sum's delta function a Gaussian's standard deviation of 1.1 meV, which is four spacings of the lower half of the modes. The modes have Bose–Einstein statistics, and the structure is frozen at every temperature. Anharmonicity, the long free paths of sound waves, any electrons' heat and a film's interfaces are left out.", "known_error": "It usually reads low, and it failed its check on films. For about 55 bulk oxide glasses at room temperature, it gave a median 0.8 of the measured value, and 0.65 to 1.1 for eight in ten. About a quarter of those were measured as diffusivities, which we multiplied by our own heat capacities. For 19 oxide and nitride films the median was 0.8 too, but that range was 0.5 to 1.6, and it predicted the changes between one laboratory's films no better than assuming none. In–Zn and In–Ga–Zn oxides read 0.45 to 0.75, and no oxide of Hf or Zr could be checked. Other temperatures are nearly unchecked, and the cold values can be much lower still, as Si₃N₄'s was at 100 K.", "at_300_k_w_per_m_k": 0.815, "along_x_y_and_z_at_300_k_w_per_m_k": [0.771, 0.853, 0.822], "by_temperature_w_per_m_k": {"100 K": 0.45, "150 K": 0.596, "200 K": 0.698, "250 K": 0.767, "300 K": 0.815, "400 K": 0.872, "500 K": 0.903, "600 K": 0.921}}, "dielectric_response": {"method": "Perturbation theory in r²SCAN+rVV10 by our DFT code, on a shifted 2×2×2 mesh, with the ions' part from the harmonic modes at Γ. One soft mode can dominate that part in a cell.", "known_error": "These weren't themselves checked against measurements. In 356 oxide cells both constants were a median 2% above those of a method in VASP, whose static constant erred by about 25% against measured oxides. That one was 1.6 to 1.8 times too high for five of nine films with much La or Zr, and only 0.4 to 0.6 of the four highest measured constants, those of Nb₂O₅, SrTa₂O₆, LaLuO₃ and a bismuth borate.", "electronic_dielectric_constant": 4.54, "static_dielectric_constant": 16.1, "mean_born_charges_e": {"In": 3.33, "O": -2.15, "Sn": 4.04}}, "notes_on_the_results": {"remarks": ["5 of the 6 melts showed Bragg peaks at first, and ended amorphous only when cooled again, faster."]}, "run_times": ["r²SCAN+rVV10 relaxation, perturbation theory with a field and Allen–Feldman sums in our DFT code (98 atoms): 686 s on 16 vCPUs (AMD EPYC)."]}